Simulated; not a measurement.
{"formula": "NbIr", "space_group": "P2_1/m", "property": "optical response and colour of a metal", "method": {"name": "r²SCAN", "program": "dft", "known_error": "In our tests on 21 metals, its reflectance near 633 nm missed the measured one by 4 percentage points in the median, but by 19 to 28 in copper, TiN and AuAl₂, and in an earlier test by 38 in VN."}, "notes": ["The spectrum is that of independent particles, without local fields or spin–orbit coupling. The free electrons' damping isn't calculated, but taken as 0.1 eV. The transitions between bands are smeared by 0.1 eV, and their lifetimes, which would smooth peaks and dips, are left out.", "A reflectance is a flat surface's at normal incidence, and the colour is that of its mirror reflection in daylight. They and ε are means over polarisations. The film is free-standing and has that mean ε, and the sunlight is AM1.5G. The sphere is far smaller than the wavelength, and a value for a range is a mean over photon energy. The dip is the lowest clear local minimum from 390 to 750 nm, and its place is only rough.", "The lowest plasmon is taken as the first energy at which ε₁ rises through zero with an ε₂ under 2, or under 5 if that zero is sharp. The strongest peak of energy loss can lie far higher. Over 8 eV ε₁ often grazes zero, so the plasmon can be many eV wide, and another zero could have counted. Its energy hasn't been tested against measurement."], "structure": {"cell": {"a": 2.84, "b": 4.621, "c": 4.928, "beta": 96.28}, "sites": [["Nb", "2e", 0.0892, 0.25, 0.3117], ["Ir", "2e", 0.4769, 0.25, 0.8199]], "relaxed_in": "r²SCAN", "starting_structure": "a calculated one from the Alexandria database"}, "values": {"unscreened_plasma_energy_of_free_electrons_eV": 5.62, "least_unscreened_plasma_energy_over_polarisations_eV": 4.05, "polarisation_of_plasmon_and_onset": "in the direction in which the crystal conducts best", "lowest_plasmon_eV": 13.53, "interband_onset_eV": null, "reflectance_percent": {"450 nm": 55, "550 nm": 54, "633 nm": 53, "650 nm": 54}, "permittivity_at_633_nm": {"ε1": 6.6, "ε2": 25}, "dip_in_reflectance": {"wavelength_nm": 610, "reflectance_percent": 53}, "interband_ε2": {"0.5 eV": 42, "0.75 eV": 38, "1 eV": 31, "1.25 eV": 31, "1.5 eV": 28, "2 eV": 24, "3 eV": 26, "5 eV": 15}, "colour_CIELAB": {"L*": 78, "a*": 0, "b*": -1, "C*": 1}, "sunlight_absorbed_by_an_opaque_piece_percent": 40, "daylight_through_a_10_nm_film_percent": 17, "width_of_hyperbolic_range_eV": 0.0, "absorption_of_a_small_sphere_in_water_um2_per_um3": {"400 to 700 nm": 8.7, "700 to 1350 nm": 4.3}, "mean_interband_ε2_from_800_to_2500_nm": 34}, "ground_state": {"method": "r²SCAN", "program": "dft", "energy_above_hull_meV_per_atom": 0, "magnetic_order": "none"}, "notes_on_the_results": {"notes": ["The free electrons' plasma energy is 5.62 eV (6.7 nearly perpendicular to the bc plane, 5.8 at 9° from c and 4.1 along b). The plasmon is given for light polarised in the direction in which the crystal conducts best. That polarisation's ε₁ first rises through zero at 1.50 eV, but with an ε₂ of 25 that is too damped to count as a plasmon. The lowest zero that is sharp, or has little loss, is the plasmon at 13.53 eV.", "For light polarised in the direction in which the crystal conducts best, the ε₂ of the transitions between bands is already over 1 at 0.3 eV, the lowest energy that is looked at, so no onset is given. A clear window, in which it stays under 1 just above the plasmon, is looked for only where the plasmon lies under 5 eV.", "At 633 nm, depending on the polarisation, the reflectance runs from 51 to 56%, a contrast of 6 points by the unrounded values.", "The absorption of a small sphere of it in water has no strong, clear peak between 0.5 and 5 eV, but rises to 36 μm² per μm³ by 5 eV. The sphere's plasmon needs ε₁ near −3.5 and a small ε₂.", "From 0.59 eV to 1.52 eV, ε₁ is negative for one polarisation and positive for another, and that is the widest of several such stretches. But to count as hyperbolic it has to be larger in size than ε₂ in both, and no such range is 0.05 eV wide. Within that stretch it comes nearest at 1.13 eV, where ε is −16 + 31i at 17° from a and 19 + 35i along b."]}, "run_times": {"this_property": ["r²SCAN single point with independent-particle optics (4 atoms, 900 k-points, 450-point k-mesh for the optics, 72 bands, k·p interpolation between the k-points): 54 s on 4 vCPUs (Intel Xeon)."]}}